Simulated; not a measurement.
{"property": "capture of carriers at a defect's level", "host": "α-quartz SiO₂", "formula": "SiO2", "space_group": "P3_221", "defect": "a vacancy of Si next to an interstitial H", "symbol": "v_Si–H_i", "level": "(0/-1)", "method": "Every value is calculated by DFT, and not measured, in our plane-wave PAW DFT code. Each is under its method's name: the screened hybrid HSE06; DD-r²SCAN, which is r²SCAN with a share of 1/ε∞ = 0.417 of unscreened exact exchange; the middle-range hybrid HISS; or plain r²SCAN, whose gap is too narrow. The cell has 144 sites, on r²SCAN's lattice, with one mean-value k-point and smooth cutoffs centred on 510 eV (HSE06 and HISS) and 540 eV (DD-r²SCAN and r²SCAN). Each charge's start came from a search of many sites, shapes and spins in r²SCAN and HSE06, on an earlier build. HSE06 relaxed those starts. To find two states that a downhill path joins, one charge's structure is then given the other charge and relaxed. Each method relaxed both states at those spins, and followed each along the line through the minima, with closed shells kept unpolarised. Lower electronic states were searched for at both minima's structures, and not at the other points. The points take a looser SCF tolerance than the default, which moved a test's energy by under 0.2 meV. Where the carrier leaves its orbital on the defect, the difference of the two curves is extended as a straight line. Levels have Kumagai and Oba's correction (Phys. Rev. B 89, 195205), and count from that method's own band edges. The ions beyond the cell are added, as a second vibration that a point charge displaces, to the relaxation energies, Huang–Rhys factors, light, barriers and cross-sections. Cross-sections follow Alkauskas, Yan and Van de Walle (Phys. Rev. B 90, 075202), on each method's anharmonic curves. All take HSE06's electron–phonon coupling with the bands within 26 meV of the edge, uncorrected for the cell's charge, and a point charge's Sommerfeld factor at HSE06's harmonic mean mass. That analysis is by our own code. There is no spin–orbit coupling, dispersion term, vibrational entropy or narrowing of the gap by vibrations.", "lab_check": {"result": "This kind missed most of the marks that were set before it was compared with measurements. Only its levels passed. The figures are HSE06's, mostly for Si, Ge and GaN, and no gate oxide or silicon nitride was checked.", "levels": "Passed in HSE06 and DD-r²SCAN, and missed in the other two. 55 of 57 were found, and missed by 0.13 eV on average (10% of the gap), and by up to 0.67. DD-r²SCAN's missed by 0.13, HISS's by 0.18 and r²SCAN's by 0.28. Differences within a host missed by 0.14 eV, which is 90% of their mean size, though those over 0.2 eV had the right sign in 93% of pairs. The only three in oxides (Ga₂O₃ and ZnO) were all about 0.4 eV too shallow (34 to 71% of their depth). HSE06's gaps of GaN and AlN are 8% too narrow, and the other hybrids' 5 to 16% too wide. Oxides' gaps may be further off.", "relaxation_energies": "Missed. 20 were too large by 0.17 eV on average (53% of the measured mean), as an offset and not a factor, and the other hybrids' were larger still. In GaN about 0.07 eV of that comes from how the measured ones are defined. Changes within a host were good to 28%, and those over 0.1 eV had the right sign in 96% of pairs. Ten phonon energies were 37% too low, largely as they leave out the ions beyond the cell.", "light": "Missed. All 16 energies were too low, by 0.45 eV on average (17%; DD-r²SCAN's missed by 12% and HISS's by 11%) and by up to 1.3 in ZnO, though changes over 0.2 eV within a host all had the right sign. Ten widths in GaN were within 11% on average, but their order was unreliable.", "cross_sections": "Missed badly. 30 of 44 got a value. The 16 that release under three times their relaxation energy were off by a median factor of 10, and by up to 10⁵. The other 14 were off by a median factor of about 6,000, and by up to 10¹⁰ or more, nearly all too low, as were all 7 at attractive centres.", "barriers": "Missed. The cross-sections' own had a value for only 11, which missed by 0.02 eV on average, or as much as their size. Of the 16 classical barriers on the curves, 8 were under 0.1 eV, and the rest were 0.12 to 2.3 eV. So a high barrier or a small cross-section here doesn't show that the real capture is slow."}, "known_error": "A random sample, of 69 levels of 25 defects, was repeated in HSE06 in a cell about twice as large, at one k-point. In gaps over 2 eV the levels moved by 0.3% of the gap on average, the relaxation energies by 1.5% of their mean and the barriers by 5% of theirs. In narrower gaps those were 1.3%, 7% and 27%, the last mostly in a few cases. Cross-sections typically moved under twofold, but at worst by over 10⁵ (in Ge). By the later, fuller set of those repeats, about one in nine distances between the minima, and one in seven Huang–Rhys factors, moved by 10% or more. Searching 26 crossings in all coordinates changed their barriers by about 20% of their mean, and lowered 5 by over 0.1 eV. In a small cell, VASP's HSE06 repeated 172 sums of the two relaxation energies to 0.3% of their mean in the wider gaps, and to 0.5% in the narrower. In one more it ended in another electronic state, and was 55% higher. A barrier that rests on an extended curve is rough. Searching 61 defects again, with three times the random moves, found a lower state at 7 of their 183 stable charges (4%).", "definitions": "Q is the mass-weighted distance along the straight line from the higher charge's minimum (x = 0) to the lower's (x = 1). A charge's relaxation energy is its energy at the other's structure above its own minimum. Its phonon energy is from the cell's curvature along Q about that minimum, and its Huang–Rhys factor counts the phonons in its relaxation. A barrier on the curves is the least classical energy at which the two states meet, with the carrier at its band's edge. Tunnelling or a crossing off the line can make a real activation energy far lower, and a repulsive centre's field adds to it. Marcus's is (released − λ)²/4λ, for the mean relaxation energy λ, where the two are within twofold. A capture is inverted if it releases more than the final charge's relaxation energy. Light's energies are vertical ones, between the level and that band's edge. They're given where they lie in the gap and both charges keep the carrier on the defect, and don't show that it glows. A width is at half height, for a Gaussian. It takes one vibration along the line for all those in the cell, and so is narrower than they would give wherever soft and stiff ones both take part. A cross-section is for direct capture by many phonons alone, into one final structure, and is the coefficient over √(3kT/m), with the density-of-states mass. It leaves out capture through excited or hydrogen-like states, other vibrations, Auger capture and light, so a real one can be far larger. The carrier is taken to be in its band, though many oxides trap holes by themselves. A host's atom between the sites, with an empty site beside it, has sometimes just swung aside by about 1 Å, with its bonds whole. A small v is a vacancy.", "notes_with_values_in_HSE06_unless_they_name_another_method": ["Some of these results are doubtful; see the notes after them."], "band_gap_eV": {"HSE06": 7.82, "DD-r²SCAN": 10.58, "HISS": 8.97, "r²SCAN": 6.61}, "level_above_valence_band_eV": {"HSE06": 2.9, "DD-r²SCAN": 4.86, "HISS": 3.64, "r²SCAN": 2.07}, "distance_between_the_minima_u½Å": {"HSE06": 3.08, "DD-r²SCAN": 3.1, "HISS": 2.97, "r²SCAN": 3.08}, "longest_move_of_an_atom_Å": {"HSE06": 0.41, "DD-r²SCAN": 0.41, "HISS": 0.38, "r²SCAN": 0.37}, "part_of_each_relaxation_energy_from_ions_beyond_the_cell_eV": 0.33, "states": [{"charge": 0, "net_spin_μB": 1, "structure_in_HSE06": "One H lies between the sites, with 1 O at 0.96 Å. A 4-fold site of Si is empty, 1.19 Å from the H. Of the host's other atoms, these have drawn together: O–O from 2.64 to 1.45 Å.", "relaxation_energy_eV": {"HSE06": 1.51, "DD-r²SCAN": 1.74, "HISS": 1.7, "r²SCAN": 1.19}, "phonon_energy_meV": {"HSE06": 32, "DD-r²SCAN": 32, "HISS": 33, "r²SCAN": 30}, "Huang_Rhys_factor": {"HSE06": 40.0, "DD-r²SCAN": 47.0, "HISS": 44.0, "r²SCAN": 32.0}}, {"charge": -1, "net_spin_μB": 0, "structure_in_HSE06": "One H lies between the sites, with 1 O at 1.05 Å. A 4-fold site of Si is empty, 1.10 Å from the H. Of the host's other atoms, these have drawn together: O–O from 2.64 to 1.44 Å.", "relaxation_energy_eV": {"HSE06": 1.58, "DD-r²SCAN": 1.65, "HISS": 1.65, "r²SCAN": 1.42}, "phonon_energy_meV": {"HSE06": 36, "DD-r²SCAN": 37, "HISS": 38, "r²SCAN": 33}, "Huang_Rhys_factor": {"HSE06": 37.0, "DD-r²SCAN": 38.0, "HISS": 37.0, "r²SCAN": 36.0}}], "electron_capture": {"reaction": "v_Si–H_i(0) + e⁻ → v_Si–H_i(-1)", "centre": "neutral", "energy_released_eV": {"HSE06": 4.92, "DD-r²SCAN": 5.72, "HISS": 5.33, "r²SCAN": 4.54}, "barrier_on_the_curves_eV": {"DD-r²SCAN": "over 2.5"}, "Marcus's_barrier_eV": {"HSE06": 1.84, "DD-r²SCAN": 2.38, "HISS": 2.0, "r²SCAN": 2.0}, "emitted_light_eV": {"HSE06": 3.34, "DD-r²SCAN": 4.07, "HISS": 3.68, "r²SCAN": 3.11}, "its_width_at_0_K_eV": {"HSE06": 0.66, "DD-r²SCAN": 0.67, "HISS": 0.68, "r²SCAN": 0.64}, "absorbed_light_that_frees_the_carrier_eV": {"HSE06": 6.43, "DD-r²SCAN": 7.47, "HISS": 7.03, "r²SCAN": 5.72}, "doubts_on_the_cross_section": "In HSE06 the capture releases over three times its relaxation energy, where one vibration gives far too little, and other routes usually take over.", "direct_multiphonon_cross_section_at_300_K_cm²": {"HSE06": "under 1e-24", "DD-r²SCAN": "under 1e-24", "HISS": "under 1e-24", "r²SCAN": "under 1e-24"}, "in_HSE06": {"coupling_eV_per_u½Å": 0.0094, "coupling_taken_at": "v_Si–H_i(-1)", "Sommerfeld_factor_at_300_K": 1.0}}, "hole_capture": {"reaction": "v_Si–H_i(-1) + h⁺ → v_Si–H_i(0)", "centre": "attractive", "energy_released_eV": {"HSE06": 2.9, "DD-r²SCAN": 4.86, "HISS": 3.64, "r²SCAN": 2.07}, "barrier_rests_on_an_extended_curve_in": "HSE06, DD-r²SCAN, HISS and r²SCAN", "barrier_on_the_curves_eV": {"HSE06": "0.4 to 0.7, by where the extension begins"}, "Marcus's_barrier_eV": {"HSE06": 0.3, "DD-r²SCAN": 1.47, "HISS": 0.58, "r²SCAN": 0.11}, "emitted_light_eV": {"HSE06": 1.39, "DD-r²SCAN": 3.12, "HISS": 1.94, "r²SCAN": 0.88}, "its_width_at_0_K_eV": {"HSE06": 0.62, "DD-r²SCAN": 0.73, "HISS": 0.72, "r²SCAN": 0.55}, "absorbed_light_that_frees_the_carrier_eV": {"HSE06": 4.48, "DD-r²SCAN": 6.51, "HISS": 5.29, "r²SCAN": 3.49}, "doubts_on_the_cross_section": "An attractive centre often captures much faster through its hydrogen-like states.", "direct_multiphonon_cross_section_at_300_K_cm²": {"DD-r²SCAN": "under 1e-24", "HISS": 2.4e-19, "r²SCAN": 4.7e-16}, "in_HSE06": {"coupling_eV_per_u½Å": 0.0038, "coupling_taken_at": "v_Si–H_i(0)", "Sommerfeld_factor_at_300_K": 63.0}}, "agreement_between_methods": {"the_level_lies": {"in the gap's lower half": "HSE06, DD-r²SCAN, HISS and r²SCAN"}, "the_lower_barrier_on_the_curves_is": {"the hole's": "DD-r²SCAN, HISS and r²SCAN"}, "the_electron's_capture_is": {"inverted": "HSE06, DD-r²SCAN, HISS and r²SCAN"}, "the_hole's_capture_is": {"inverted": "HSE06, DD-r²SCAN, HISS and r²SCAN"}, "range_of_λ_among_the_hybrids_as_percent_of_its_mean": 9}, "atoms_in_HSE06": {"orbital_that_takes_the_carrier": "By Löwdin's projections at x = 0.5 and one k-point, which can make like atoms differ, it has 80% on O3 (mostly p), and 0% on the half of the atoms that is furthest from the defect.", "bonds_and_near_distances_that_change_most_Å_from_0_to_-1": ["O3–H1 1.931 → 1.429", "O1–O3 2.821 → 2.479", "O2–O3 2.581 → 2.861", "Si1–O3 1.660 → 1.553", "O4–O3 2.896 → 2.989", "O1–H1 0.962 → 1.052", "Si1–O7 1.605 → 1.656", "Si1–O5 1.595 → 1.644", "Si1–O6 1.608 → 1.655"], "shortest_distances_between_a_vacancy's_neighbours_Å": ["O–O 1.45 → 1.44 (2.64 in the perfect crystal)", "O–O 2.82 → 2.48 (2.62 in the perfect crystal)", "O–O 2.58 → 2.86 (2.62 in the perfect crystal)", "O–O 2.90 → 2.99 (2.65 in the perfect crystal)", "O–O 3.01 → 2.94 (2.62 in the perfect crystal)", "O–O 2.96 → 3.02 (2.65 in the perfect crystal)"], "columns": "atom | place at x = 0, in Å from the defect's middle | move to x = 1, in Å | moments at x = 0 and 1, in μB | Bader charges likewise", "nearest_atoms": ["H1 | 0.08 0.55 -0.22 | 0.24 -0.06 0.32 | 0.00 0.00 | 0.66 0.71", "O1 | -0.70 1.11 -0.26 | 0.16 -0.10 0.05 | 0.00 0.00 | -1.48 -1.56", "O2 | -0.82 -1.58 0.95 | -0.10 -0.16 0.01 | 0.04 0.00 | -0.81 -0.83", "O3 | 1.47 -0.40 0.74 | 0.00 0.20 -0.11 | 0.84 0.00 | -0.89 -1.59", "O4 | -0.70 -1.90 -0.47 | -0.03 -0.01 0.01 | 0.00 0.00 | -0.82 -0.83", "O5 | 1.82 -2.14 2.70 | -0.04 0.11 -0.07 | 0.02 0.00 | -1.67 -1.68", "O6 | 2.44 0.35 3.16 | -0.05 0.06 -0.05 | 0.00 0.00 | -1.67 -1.68", "O7 | 3.86 -1.05 1.40 | -0.01 0.03 0.05 | 0.04 0.00 | -1.66 -1.68"]}, "curves_in_HSE06": {"columns": "x | Q in u½Å | the cell's energy in eV above its own minimum, of v_Si–H_i(0) | of v_Si–H_i(-1). Brackets mark a point that the curve leaves out, as one charge's electrons are changing their state there or before it, and a dash one that wasn't obtained.", "points": ["-1.60 | -4.92 | 2.612 | 6.820", "-1.16 | -3.59 | 1.399 | 4.968", "-0.75 | -2.30 | 0.587 | 3.408", "-0.34 | -1.06 | 0.129 | 2.134", "0.00 | 0.00 | 0.000 | 1.244", "0.25 | 0.77 | 0.073 | 0.727", "0.50 | 1.54 | 0.300 | 0.336", "0.75 | 2.31 | 0.682 | 0.088", "1.00 | 3.08 | 1.180 | 0.000", "1.32 | 4.07 | (1.854) | 0.163", "1.60 | 4.94 | (2.409) | 0.635", "1.86 | 5.75 | – | 1.447", "2.11 | 6.51 | – | 2.651"]}, "host_crystal": {"primitive_cell_Å": ["4.9192 0.0000 0.0000", "-2.4596 4.2602 0.0000", "0.0000 0.0000 5.4160"], "supercell_matrix": [[-2, 1, 0], [-2, -3, 0], [2, 1, 2]], "nearest_image_Å": 13, "means_over_directions_in_r²SCAN": {"optical_permittivity": 2.4, "static_permittivity": 4.5, "mean_longitudinal_optical_phonon_meV": 124}, "masses_of_one_band_and_valley_in_HSE06": {"electron": {"density_of_states": 0.49, "harmonic_mean": 0.49}, "hole": {"density_of_states": 4.2, "harmonic_mean": 3.0}}}, "notes_on_the_results": {"notes_with_values_in_HSE06_unless_they_name_another_method": ["This v_Si–H_i(0) lies 0.49 eV above the lowest that was found at that charge, and so is metastable. The level between the two charges' lowest states is at 3.26 eV from the valence band's edge.", "This v_Si–H_i(-1) lies 0.14 eV above the lowest that was found at that charge, and so is metastable. The level between the two charges' lowest states is at 3.26 eV from the valence band's edge.", "In HSE06 the range of the hole's barrier includes an extension from a point at which two orbitals seem to mix, which tends to be too high.", "A level that involves a strongly relaxed state can depend on the cell. "]}, "run_times": ["HSE06 relaxation and search for lower electronic states in our DFT code, 4 runs (144 atoms): 17 to 37 s each on one H100.", "HSE06 in our DFT code: both charges' relaxations, the points of both curves, and the searches for lower electronic states (144 atoms): 128 s on one H100.", "HSE06 relaxation of the perfect supercell, and band edges in the primitive cell, in our DFT code (144 atoms): 15 s on one H200.", "HSE06 electron–phonon couplings with the band edges in our DFT code (144 atoms): 127 s on one H100.", "DD-r²SCAN in our DFT code: both charges' relaxations, the points of both curves, and the searches for lower electronic states (144 atoms): 206 s on one H100.", "DD-r²SCAN relaxation of the perfect supercell, and band edges in the primitive cell, in our DFT code (144 atoms): 14 s on one H200.", "HISS in our DFT code: both charges' relaxations, the points of both curves, and the searches for lower electronic states (144 atoms): 181 s on one H100.", "HISS relaxation of the perfect supercell, and band edges in the primitive cell, in our DFT code (144 atoms): 24 s on one H200.", "r²SCAN in our DFT code: both charges' relaxations, the points of both curves, and the searches for lower electronic states (144 atoms): 551 s on 32 vCPUs (AMD EPYC 9755).", "r²SCAN relaxation of the perfect supercell, and band edges in the primitive cell, in our DFT code (144 atoms): 10 s on 32 vCPUs (AMD EPYC)."]}